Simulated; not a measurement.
{"material": "amorphous Ge₄₃Sb₂₅Se₃₂", "nominal_atomic_percent": {"Ge": 43.0, "Sb": 25.0, "Se": 32.0}, "how_its_cells_were_made": "A learned potential (a NEP) cooled 6 melts of about 100 atoms (starting temperature 1200 K) at 0.7 K/ps, under 0.3 GPa, and another, PET-MAD, annealed them. VASP, in r²SCAN+rVV10 without spin, then relaxed each glass's atoms and volume at 0 K. The melts were cooled under a load, which was chosen to bring six trial glasses near their measured densities. So fast a quench leaves more disorder than a real glass has, and the composition may really crystallise or unmix.", "cell": "Number 6 of 6. One cell's values scatter about the glass's.", "atoms_in_the_cell": {"Ge": 44, "Sb": 26, "Se": 33}, "structure": {"method": "A learned potential's quench, last relaxed in r²SCAN+rVV10 by our DFT code.", "cubic_cell_side_angstrom": 14.173, "positions_angstrom": {"Ge": [[13.87, 5.2, 3.85], [9.49, 3.5, 13.85], [0.1, 10.83, 0.25], [4.66, 13.07, 7.66], [12.56, 7.19, 13.46], [13.75, 4.77, 6.25], [9.6, 1.1, 12.88], [3.22, 10.7, 4.52], [4.26, 4.07, 1.74], [0.74, 8.13, 10.69], [7.89, 7.29, 13.41], [12.87, 6.66, 11.08], [8.2, 9.49, 0.43], [2.08, 3.5, 0.68], [5.53, 0.64, 10.82], [2.65, 11.0, 9.85], [9.47, 7.47, 6.34], [0.39, 3.22, 2.5], [7.5, 3.99, 5.71], [8.09, 0.3, 7.16], [11.55, 2.37, 8.61], [6.94, 7.68, 6.15], [7.24, 10.15, 5.6], [4.4, 9.12, 9.98], [8.96, 6.61, 11.29], [5.73, 2.37, 5.03], [0.91, 8.04, 5.53], [2.52, 0.15, 2.08], [11.5, 4.12, 6.9], [12.08, 9.56, 13.91], [6.91, 5.9, 9.96], [7.01, 0.91, 3.55], [8.14, 0.69, 10.9], [8.86, 12.22, 7.9], [8.86, 10.49, 11.34], [13.26, 1.19, 2.99], [3.88, 3.95, 4.27], [11.23, 6.12, 1.0], [9.14, 1.78, 8.91], [5.78, 2.57, 0.45], [5.39, 6.93, 13.25], [10.22, 5.87, 8.05], [12.21, 7.01, 3.17], [5.7, 1.04, 7.09]], "Sb": [[0.17, 12.32, 11.8], [11.21, 12.61, 1.86], [4.84, 5.0, 11.47], [8.1, 4.2, 8.35], [5.54, 14.17, 13.91], [0.01, 10.45, 9.54], [10.8, 7.85, 9.8], [13.38, 9.65, 4.17], [11.07, 11.72, 6.41], [10.05, 3.75, 4.65], [9.31, 0.61, 4.84], [13.44, 2.01, 12.64], [8.34, 13.73, 0.56], [12.67, 3.94, 10.58], [1.72, 3.57, 7.23], [13.08, 0.21, 8.66], [9.44, 12.03, 4.09], [4.4, 9.39, 12.81], [0.93, 0.82, 10.59], [0.79, 0.88, 6.58], [1.62, 8.89, 13.09], [0.76, 6.71, 0.53], [0.1, 12.95, 2.4], [4.43, 10.46, 1.87], [0.84, 12.02, 5.0], [5.1, 13.36, 2.44]], "Se": [[5.19, 2.34, 8.99], [1.1, 3.79, 9.71], [6.73, 9.35, 2.36], [9.42, 12.72, 10.22], [10.38, 9.5, 1.52], [11.26, 9.11, 6.59], [11.81, 3.86, 0.63], [2.35, 1.24, 14.07], [10.0, 6.43, 4.19], [7.56, 11.48, 13.32], [11.13, 1.02, 1.98], [4.68, 6.39, 1.31], [1.45, 4.76, 12.96], [2.79, 12.23, 11.96], [12.74, 1.42, 5.31], [1.79, 6.4, 4.05], [6.74, 3.5, 12.61], [8.78, 6.11, 1.1], [7.62, 10.21, 8.04], [6.52, 5.88, 4.58], [0.84, 9.3, 2.18], [11.23, 10.7, 12.01], [2.98, 9.02, 6.25], [5.76, 6.97, 8.15], [9.87, 4.35, 11.47], [2.22, 1.99, 3.76], [5.72, 12.57, 9.7], [7.78, 2.48, 1.85], [11.69, 0.17, 12.15], [2.38, 12.6, 8.05], [2.77, 7.27, 9.74], [13.94, 6.93, 7.31], [5.22, 11.8, 5.62]]}}, "density": {"method": "The volume that VASP's r²SCAN+rVV10 gave after the learned potential's quench.", "known_error": "It was about 4% under the measured density in 32 chalcogenide glasses and films.", "g_per_cm3": 5.23}, "thermal_conductivity": {"method": "Calculated by the harmonic theory of Allen and Feldman, in r²SCAN+rVV10 without spin, by our plane-wave PAW DFT code. That relaxed the cell's atoms again at its volume, to 0.003 eV/Å, and found its force constants by perturbation theory, at 300 eV and Γ. They were interpolated to 4×4×4 wavevectors. The long-ranged forces of the Born charges are left out in this cell, where the filled and empty levels at that k-point, which may be a defect's, lie within 0.5 eV, and the levels there are smeared by 0.05 eV. A mode's diffusivity sums its couplings to the others by the heat flux, and we gave that sum's delta function a Gaussian's standard deviation of 0.39 meV, which is four spacings of the lower half of the modes. The modes have Bose–Einstein statistics, and the structure is frozen at every temperature. Anharmonicity, the long free paths of sound waves, any electrons' heat and a film's interfaces are left out.", "known_error": "It usually reads low, and it failed its check on changes. For about 35 chalcogenide glasses and films at room temperature, it gave a median of about 0.75 of the measured value, and 0.6 to 1.15 for eight in ten. Most bulk selenides read about 0.7, as did Ge₂Sb₂Te₅, the best-measured film, while one laboratory's films and two Te-rich glasses mostly read high. It followed the changes among bulk Ge–Ga–Se glasses, but among like tellurides it did worse than assuming none. Other temperatures are unchecked, and many such glasses soften or crystallise below 600 K.", "at_300_k_w_per_m_k": 0.185, "along_x_y_and_z_at_300_k_w_per_m_k": [0.17, 0.208, 0.177], "by_temperature_w_per_m_k": {"100 K": 0.166, "150 K": 0.177, "200 K": 0.181, "250 K": 0.184, "300 K": 0.185, "400 K": 0.186, "500 K": 0.187, "600 K": 0.187}}, "run_times": ["r²SCAN+rVV10 relaxation, perturbation theory and Allen–Feldman sums in our DFT code (103 atoms): 1,056 s on 16 vCPUs (AMD EPYC)."]}